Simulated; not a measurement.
{"material": "amorphous SiO₂/largely crystalline HfO₂ with an oxide layer of 75% Ho and 25% Ti", "family": "dipole layers between amorphous silica and largely crystalline hafnia", "design": {"dopant": "Ti", "codopant": "Ho", "share": 75}, "added_cations_1e14_per_cm2": {"Ho": 5.44, "Ti": 1.81}, "method": "Learned potentials made this structure. NEP89 quenched the two films, and PET-MAD relaxed them, and then, with every mass set to 25 u, melted the middle of the stack at 5000 K, held it at 3200 K for 4.5 ps, cooled it to 1400 K in 9 ps and then to 100 K, and relaxed it. r²SCAN in our DFT code at 500 eV (PAW, Γ point, dipole correction) then relaxed it for up to 12 steps, towards 0.12 eV/Å. Atoms tagged 0 stayed where the potentials put them, and those tagged 2 moved as one body. The undoped stacks' and crystalline oxides' values were calculated beforehand in our DFT code, with the same PAW files. A threshold shift is the vacuum step of a blank, which is the same stack with a layer of HfO₂, less this stack's. The learned potential is poor for open 4f shells, so it melted Y in place of Ho, and only the DFT relaxation tells the two apart. There Ho is trivalent, with its 4f electrons held in the core, so their levels are left out of the gap.", "check_against_measurements": "This method missed its check: for six elements, differences between mean shifts were 0.32 V off, where 0.25 was allowed and predicting no change gives 0.44. That supports a large change's direction, and not its size. The other quantities are unchecked. No measured shift was compared for Ho. Measured with Ti alone, in other stacks: about +0.25 V for 1 nm of its oxide (Maeng et al., Applied Physics Letters 96, 082905, 2010).", "limits": "There is no silicon channel, gate metal or fixed charge, and the layer was put at the interface by hand. The potentials have no explicit long-range electrostatics. PET-MAD's energies favour large dipoles more than r²SCAN's do, so it probably exaggerates differences between layers. The slab's free faces can set its gap. The melt's height is fixed by an assumed volume for each oxide, which the added thickness mostly repeats.", "note": "This is one small glass. Its step scatters from glass to glass by 0.6 to 1.2 V, depending on the layer, so only the mean of many is a prediction. A state's shares are as our DFT code divides it among the atoms, and another division would give other shares.", "caution": "Some of these results are doubtful; see the notes after them.", "zero_of_the_shifts": "The blank only adds HfO₂ to HfO₂, which should shift nothing, yet its vacuum step lies 0.26 ± 0.05 V from that of the stack with no layer, for an unknown cause. So the zero of these shifts is unsure by about that much, and those from the blank were mostly more negative than the measured ones. This layer's mean shift is negative from the blank and positive from the stack with no layer, so the calculation doesn't show which way it moves a threshold.", "threshold_shift_of_all_cells_V": {"mean": -0.199, "standard_error": 0.074, "cells": 127, "mean_from_the_stack_with_no_layer": 0.061}, "r2SCAN": {"vacuum_step_hafnia_less_silica_eV": -1.11, "slab_gap_eV": 3.923, "highest_filled_state_shares": {"O": 0.95, "Si": 0.0, "Hf": 0.05, "Ho": 0.0, "Ti": 0.0}, "lowest_empty_state_shares": {"O": 0.22, "Si": 0.02, "Hf": 0.02, "Ho": 0.01, "Ti": 0.73}, "threshold_shift_V": -0.461, "largest_force_left_eV_per_angstrom": 0.109, "dopants": {"Ho": {"effective_coordination_number": 5.47, "oxygen_bond_angstrom": 2.266, "share_of_its_oxygens_on_Si": 0.22, "share_of_its_oxygens_on_Hf": 0.74}, "Ti": {"effective_coordination_number": 3.96, "oxygen_bond_angstrom": 1.819, "share_of_its_oxygens_on_Si": 0.56, "share_of_its_oxygens_on_Hf": 0.44}}, "Si_O_Si_bridges": 44, "oxygens_on_one_Si": 8, "O_O_bonds": 0}, "structure_from_the_learned_potentials": {"cell_angstrom": [10.5, 10.5, 29.0], "elements": "O Si Si O O Si Si O O Si O O O O O O Si Si O O O O O Si O O O O O Si O O Si Si Si O O O O O Si O Si O O Si O Si O O O O O O Si Si Si O Si O Si O O O O O Si Si Si O O O O O O O Hf O O Hf Hf O Hf O Hf O O Hf O O O Hf O O Hf O Hf O O Hf O O O O Hf O O O Hf Hf O O O Hf O Hf O Hf O O O Hf O Hf O Hf O O O Hf O O Hf O O Hf O Hf O O O Hf O O O O Ho O Ti Ho O O O Ti O O Ho Ho O O Ho Ho O O O", "tags": "011101101001001000001100111100000101100011010011010001100011010011011000122121121211212112122221111211222212211222212111211221121211122122112122111111111111111111111", "positions_angstrom": [[3.617, 1.126, 7.399], [10.103, 2.314, 11.528], [7.213, 2.238, 10.982], [7.617, 0.932, 10.076], [2.63, 7.328, 5.572], [7.186, 6.155, 11.728], [2.455, 2.084, 11.435], [6.095, 4.151, 5.809], [6.693, 5.11, 12.815], [1.507, 3.139, 6.195], [9.418, 0.23, 6.026], [2.087, 8.228, 10.135], [2.141, 4.634, 5.956], [0.182, 6.115, 6.018], [6.075, 3.038, 10.209], [10.441, 2.784, 5.862], [6.279, 2.517, 5.999], [1.749, 6.162, 6.348], [7.219, 9.412, 6.878], [8.988, 1.961, 7.949], [2.802, 8.965, 12.893], [8.619, 3.019, 11.182], [2.459, 2.173, 5.298], [8.832, 9.543, 6.978], [3.817, 2.796, 12.044], [4.44, 8.284, 11.125], [9.527, 8.002, 10.765], [2.432, 6.612, 12.213], [9.32, 8.074, 6.582], [2.61, 7.685, 8.668], [4.846, 8.746, 6.339], [6.202, 2.205, 7.598], [6.778, 5.261, 6.8], [9.181, 8.223, 12.361], [9.443, 6.507, 6.954], [10.156, 1.16, 10.341], [6.415, 1.917, 12.449], [1.699, 2.822, 7.79], [9.465, 6.393, 8.585], [7.808, 2.2, 5.548], [0.908, 6.07, 12.483], [5.978, 6.354, 10.682], [3.26, 8.761, 6.115], [0.369, 5.778, 10.961], [5.09, 1.649, 5.283], [9.194, 1.832, 6.324], [2.835, 1.643, 9.909], [2.898, 8.041, 11.574], [9.324, 9.931, 8.477], [8.362, 5.628, 10.775], [3.969, 6.852, 8.981], [2.619, 8.9, 7.593], [6.53, 4.688, 8.299], [10.447, 7.345, 13.122], [4.897, 2.321, 13.156], [3.077, 2.262, 8.426], [6.088, 8.315, 7.245], [6.265, 6.781, 6.755], [9.604, 6.466, 10.191], [1.094, 2.996, 11.347], [3.602, 1.123, 5.768], [4.469, 1.048, 14.082], [8.343, 5.433, 6.455], [1.749, 6.509, 7.956], [7.739, 7.453, 12.541], [0.901, 4.948, 13.635], [5.746, 3.326, 8.676], [9.035, 0.867, 9.202], [5.143, 7.459, 9.923], [5.972, 8.356, 8.878], [3.092, 10.142, 5.265], [4.138, 3.494, 8.526], [1.255, 2.501, 15.539], [0.337, 7.839, 21.711], [0.386, 9.59, 23.666], [9.494, 9.409, 19.431], [1.752, 9.588, 22.191], [4.898, 3.564, 14.258], [1.19, 10.012, 14.832], [7.0, 2.582, 22.21], [0.167, 7.848, 19.596], [5.589, 0.836, 21.721], [5.11, 0.588, 16.29], [4.457, 2.681, 19.921], [9.592, 4.332, 23.302], [1.51, 9.53, 20.037], [8.444, 9.586, 23.731], [0.17, 4.299, 19.443], [1.644, 4.143, 18.046], [8.112, 4.331, 21.923], [6.908, 2.552, 20.071], [7.0, 6.082, 22.209], [3.187, 9.586, 23.726], [8.446, 6.086, 23.731], [1.751, 2.587, 22.189], [6.666, 9.643, 20.087], [5.888, 7.903, 19.352], [4.106, 4.672, 18.411], [9.614, 6.062, 15.95], [7.004, 9.584, 22.205], [3.68, 0.626, 19.075], [2.442, 5.967, 16.164], [5.63, 2.582, 23.682], [5.585, 4.331, 21.723], [1.75, 6.088, 22.191], [2.866, 7.839, 21.907], [1.316, 7.778, 17.858], [8.115, 7.834, 21.918], [9.59, 7.834, 23.301], [5.668, 4.288, 19.596], [6.482, 6.108, 20.087], [5.586, 7.827, 21.723], [8.445, 2.581, 23.735], [9.593, 0.835, 23.3], [5.631, 6.08, 23.682], [0.296, 0.681, 16.245], [0.335, 4.337, 21.71], [5.57, 0.86, 19.586], [9.552, 2.612, 19.856], [9.035, 9.675, 12.947], [0.388, 2.588, 23.667], [2.981, 2.537, 18.601], [9.346, 0.933, 17.985], [4.334, 4.336, 23.304], [5.63, 9.584, 23.672], [2.639, 6.032, 18.156], [1.532, 6.03, 19.984], [2.869, 0.836, 21.905], [9.462, 3.976, 17.619], [4.334, 7.835, 23.304], [3.992, 7.483, 18.797], [9.576, 6.132, 19.109], [0.146, 0.702, 19.59], [2.865, 4.34, 21.907], [0.386, 6.086, 23.668], [8.182, 2.586, 18.372], [0.34, 0.842, 21.709], [4.335, 0.834, 23.302], [1.433, 0.832, 17.958], [1.53, 2.535, 20.072], [8.117, 0.834, 21.915], [8.245, 5.81, 17.378], [3.188, 2.587, 23.718], [3.188, 6.089, 23.723], [2.186, 0.944, 12.541], [9.881, 2.057, 13.092], [7.939, 9.732, 17.453], [7.001, 4.281, 18.1], [2.73, 10.382, 13.969], [0.515, 7.611, 15.609], [7.772, 3.322, 14.632], [6.84, 5.706, 15.832], [3.947, 2.33, 16.763], [6.552, 4.555, 14.531], [9.788, 9.278, 16.372], [6.585, 1.331, 17.837], [8.125, 0.853, 13.952], [2.879, 3.887, 15.509], [9.237, 1.604, 15.597], [7.354, 7.608, 17.983], [9.975, 3.648, 14.908], [2.974, 9.396, 18.079], [5.352, 9.658, 17.907], [6.812, 10.455, 15.508], [3.504, 9.968, 15.894]]}, "structure_after_r2SCAN": {"cell_angstrom": [10.5, 10.5, 29.0], "elements": "O Si Si O O Si Si O O Si O O O O O O Si Si O O O O O Si O O O O O Si O O Si Si Si O O O O O Si O Si O O Si O Si O O O O O O Si Si Si O Si O Si O O O O O Si Si Si O O O O O O O Hf O O Hf Hf O Hf O Hf O O Hf O O O Hf O O Hf O Hf O O Hf O O O O Hf O O O Hf Hf O O O Hf O Hf O Hf O O O Hf O Hf O Hf O O O Hf O O Hf O O Hf O Hf O O O Hf O O O O Ho O Ti Ho O O O Ti O O Ho Ho O O Ho Ho O O O", "tags": "011101101001001000001100111100000101100011010011010001100011010011011000122121121211212112122221111211222212211222212111211221121211122122112122111111111111111111111", "positions_angstrom": [[3.617, 1.126, 7.399], [10.165, 2.214, 11.512], [7.265, 2.216, 10.946], [7.646, 0.908, 10.049], [2.63, 7.328, 5.572], [7.215, 6.049, 11.682], [2.49, 1.946, 11.387], [6.095, 4.151, 5.809], [6.615, 4.956, 12.664], [1.507, 3.139, 6.195], [9.418, 0.23, 6.026], [2.074, 8.178, 10.136], [2.141, 4.634, 5.956], [0.182, 6.115, 6.018], [6.128, 3.038, 10.198], [10.441, 2.784, 5.862], [6.279, 2.517, 5.999], [1.749, 6.162, 6.348], [7.219, 9.412, 6.878], [8.988, 1.961, 7.949], [2.744, 8.67, 12.901], [8.686, 2.95, 11.2], [2.459, 2.173, 5.298], [8.832, 9.543, 6.978], [3.84, 2.667, 11.994], [4.446, 8.231, 11.122], [9.549, 7.876, 10.741], [2.521, 6.366, 12.042], [9.32, 8.074, 6.582], [2.61, 7.685, 8.668], [4.846, 8.746, 6.339], [6.202, 2.205, 7.598], [6.778, 5.261, 6.8], [9.256, 8.07, 12.338], [9.443, 6.507, 6.954], [10.201, 1.108, 10.296], [6.467, 1.809, 12.376], [1.699, 2.822, 7.79], [9.465, 6.393, 8.585], [7.808, 2.2, 5.548], [0.992, 5.867, 12.363], [6.049, 6.357, 10.621], [3.26, 8.761, 6.115], [0.395, 5.615, 10.864], [5.09, 1.649, 5.283], [9.194, 1.832, 6.324], [2.86, 1.562, 9.857], [2.914, 7.867, 11.527], [9.324, 9.931, 8.477], [8.387, 5.495, 10.74], [3.969, 6.852, 8.981], [2.619, 8.9, 7.593], [6.53, 4.688, 8.299], [10.566, 7.176, 13.013], [4.948, 2.161, 13.055], [3.077, 2.262, 8.426], [6.088, 8.315, 7.245], [6.265, 6.781, 6.755], [9.622, 6.35, 10.169], [1.155, 2.89, 11.35], [3.602, 1.123, 5.768], [4.553, 0.822, 13.883], [8.343, 5.433, 6.455], [1.749, 6.509, 7.956], [7.84, 7.263, 12.575], [0.96, 4.748, 13.512], [5.746, 3.326, 8.676], [9.055, 0.859, 9.183], [5.161, 7.441, 9.909], [5.972, 8.356, 8.878], [3.092, 10.142, 5.265], [4.138, 3.494, 8.526], [1.244, 2.206, 15.277], [0.558, 7.489, 21.296], [0.607, 9.24, 23.251], [9.689, 9.033, 19.187], [1.972, 9.238, 21.776], [4.956, 3.362, 14.175], [1.217, 9.808, 14.633], [7.221, 2.232, 21.795], [0.342, 7.486, 19.218], [5.81, 0.486, 21.306], [5.198, 0.288, 15.976], [4.67, 2.342, 19.522], [9.813, 3.982, 22.887], [1.732, 9.182, 19.635], [8.665, 9.236, 23.316], [0.375, 3.946, 19.016], [1.861, 3.807, 17.593], [8.333, 3.981, 21.508], [7.138, 2.193, 19.627], [7.221, 5.732, 21.794], [3.408, 9.236, 23.31], [8.667, 5.736, 23.316], [1.972, 2.237, 21.773], [6.871, 9.317, 19.678], [6.055, 7.582, 18.997], [4.32, 4.378, 18.044], [9.728, 5.815, 15.664], [7.224, 9.234, 21.79], [3.875, 0.306, 18.641], [2.62, 5.694, 15.819], [5.851, 2.232, 23.267], [5.806, 3.981, 21.308], [1.971, 5.738, 21.776], [3.087, 7.489, 21.492], [1.471, 7.47, 17.481], [8.336, 7.484, 21.503], [9.811, 7.484, 22.886], [5.893, 3.932, 19.179], [6.699, 5.757, 19.657], [5.807, 7.477, 21.308], [8.666, 2.231, 23.32], [9.813, 0.485, 22.885], [5.852, 5.73, 23.267], [0.293, 0.458, 15.986], [0.556, 3.987, 21.295], [5.767, 0.533, 19.192], [9.749, 2.292, 19.369], [9.123, 9.533, 12.896], [0.608, 2.238, 23.252], [3.167, 2.203, 18.242], [9.427, 0.458, 17.732], [4.554, 3.986, 22.888], [5.851, 9.234, 23.257], [2.859, 5.729, 17.785], [1.734, 5.676, 19.576], [3.09, 0.486, 21.49], [9.679, 3.676, 17.18], [4.555, 7.485, 22.888], [4.155, 7.186, 18.439], [9.745, 5.771, 18.773], [0.295, 0.309, 19.24], [3.086, 3.99, 21.492], [0.607, 5.736, 23.253], [8.393, 2.226, 17.842], [0.561, 0.492, 21.294], [4.556, 0.484, 22.887], [1.536, 0.484, 17.599], [1.72, 2.225, 19.678], [8.338, 0.484, 21.5], [8.374, 5.548, 17.084], [3.409, 2.237, 23.303], [3.409, 5.739, 23.308], [2.25, 0.718, 12.387], [9.953, 1.869, 13.055], [7.978, 9.402, 17.04], [7.196, 3.926, 17.652], [2.772, 10.17, 13.847], [0.625, 7.39, 15.338], [7.857, 3.257, 14.445], [6.878, 5.634, 15.628], [4.007, 2.01, 16.391], [6.572, 4.43, 14.4], [9.832, 8.978, 16.036], [6.688, 1.032, 17.411], [8.16, 0.729, 13.778], [2.868, 3.607, 15.251], [9.115, 1.46, 15.574], [7.565, 7.339, 17.677], [10.017, 3.507, 14.815], [3.113, 9.058, 17.736], [5.522, 9.296, 17.539], [6.878, 10.155, 15.158], [3.592, 9.648, 15.614]]}, "notes_on_the_results": {"known_limit": "Where our DFT code holds a lanthanide's 4f shell in the core, it uses pslibrary's PAW files with an added f projector. That projector was set by agreement with VASP, so a repeat in VASP isn't wholly independent. "}, "run_times": ["melt and quench of 2 cells with the learned potential PET-MAD, 64 runs (165 atoms): 2,099 to 6,058 s each on 4 vCPUs (AMD EPYC, Intel Xeon).", "r²SCAN relaxation in our DFT code, 128 runs (165 atoms): 140 to 911 s each on 16 vCPUs (AMD EPYC, Intel Xeon).", "HSE06 single point in our DFT code, 4 runs (165 atoms): 481 to 736 s each on 16 vCPUs (AMD EPYC)."]}